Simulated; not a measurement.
{"formula": "LaFeCoAs2", "space_group": "I-4m2", "property": "magnetic ground state among collinear orders", "method": {"name": "r²SCAN", "program": "dft", "known_error": "On metals of V to Ni other than oxides and halides in our tests, it told rightly whether a magnet has a net moment or is an antiferromagnet in 82 of 96, made strong magnets' net moments 14% too large on average, and gave moments to 13 of 22 that have no magnetic order. Its competing phases and elements may have used any of our builds. Put on one zero, their energies agreed within 0.13 meV per atom in nine of ten, but about one magnetic run in fifty ended in another state."}, "notes": ["The moments are spins alone, and a site's is that within a sphere whose radius is about 0.4 of its atom's shortest bond.", "r²SCAN puts the magnetic metals Cr, Fe and Co too low in energy beside many of their compounds, so one that has been made can seem unstable, most of all where that element is among its competing phases.", "Plain r²SCAN's moments in the antiferromagnetic metals that we tested were about right where the measured ones are large, but 1 to 2 μB too high where those are about 2 μB or less. Plain r²SCAN also gives moments, small or large, to many metals that have no magnetic order."], "caution": "Some of these results are doubtful; see the notes after them.", "structure": {"cell": {"a": 3.971, "c": 11.608}, "sites": [["La", "2a", 0, 0, 0], ["Fe", "2c", 0, 0.5, 0.25], ["Co", "2d", 0, 0.5, 0.75], ["As", "4e", 0, 0, 0.3609]], "relaxed_in": "r²SCAN", "starting_structure": "a calculated one from the Alexandria database"}, "values": {"magnetic_order": "antiferromagnetic", "kind_of_order_is_decided_in_this_method": true, "net_moment_μB_per_formula_unit": 0.0, "site_moments_μB": {"Fe": [2.46, -2.46], "Co": [1.43, -1.43]}, "list_of_orders": [{"order": "the ground state's order (spins opposed in half of the Co–Fe pairs at 2.81 Å and all at 5.80 Å)", "energy_meV_per_magnetic_atom": -104}, {"order": "spins opposed in half of the Co–Fe pairs at 2.81 Å and none at 5.80 Å", "energy_meV_per_magnetic_atom": -94}, {"order": "spins opposed in all of the Co–Fe pairs at 2.81 Å and none at 5.80 Å", "energy_meV_per_magnetic_atom": -23}, {"order": "Co opposed to Fe (spins opposed in all of the Co–Fe pairs at 2.81 Å and all at 5.80 Å)", "energy_meV_per_magnetic_atom": -15.8}, {"order": "parallel spins", "energy_meV_per_magnetic_atom": 0}]}, "ground_state": {"method": "r²SCAN", "program": "dft", "energy_above_hull_meV_per_atom": 170}, "notes_on_the_results": {"notes": ["By their coarse meshes of k-points, the list's energies can be several meV off.", "Spins are opposed in half of the Co–Fe pairs at 2.81 Å and in all of the Co–Co pairs at 3.97 Å.", "This is the lowest state found from 17 collinear starts. The list's distances and energies, per Fe or Co atom, are from rougher runs with fewer k-points, on one structure close to the final one. With the two compared states relaxed and with the full k-points, this state lies 93 meV per Fe or Co atom below parallel spins. The list leaves out further states, from +8.6 up."]}}